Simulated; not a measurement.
{"defect": "interstitial O", "place": "2.0 Å into the amorphous SiO₂ from interface 2, the C face, (000-1), of 4H-SiC under SiO₂", "stack": "SiO₂ on the polar faces of 4H-SiC", "series": ["interstitial O in a stack of SiO₂ on the polar faces of 4H-SiC, by its depth at interface 2, the C face, (000-1), of 4H-SiC under SiO₂"], "model": "The clean cell has 282 atoms and is 11.1 × 11.1 Å in the plane. It repeats 15 Å of 4H-SiC and 11 Å of amorphous SiO₂, with no vacuum. In the plane the 4H-SiC has r²SCAN's lattice constant (a = 3.078 Å). The film is one small, fully bonded network of about 2.2 g/cm³, which stands in for the glass. Interface 1 has 11 Si–O bonds to the film, with one C adatom on three Si. Interface 2 has eight C–Si and three C–O bonds to the film. The cell is one of 48 networks that were annealed by switching bonds under a model of springs, with eight H atoms on chosen sorts of site. The learned potential PET-MAD relaxed the lowest, and r²SCAN chose among eight for a low energy, a clean gap, a small field in the channel and a usual density. The cell was aged until 47 anneals and pushes with PET-MAD proposed nothing that r²SCAN put 0.01 eV lower. r²SCAN then relaxed its atoms and its period. A real interface has many local structures, and this is only one.", "method": "Plane-wave PAW DFT in our DFT code, with waves that fade out about a cutoff of 510 eV and end at 561, the one k-point (¼, ¼, ¼) and 0.01 eV of Gaussian smearing. The meta-GGA r²SCAN and the screened hybrid HSE06 each relaxed all the atoms, at a fixed lattice. The learned potential PET-MAD, which knows no charge, relaxed 80 starts near this site and proposed 32 forms. Rough neutral single points, and then the relaxed states' orbitals, suggested which charges could be stable with the Fermi level between about -1.6 and 4.7 eV on HSE06's scale below. No charge past ±4 was tried, nor past ±2 in a cell that differs from the clean one only by an O atom or an added H. r²SCAN relaxed the likeliest forms, and some that were built by rule, with the charge +2, 0, −1 or −2. In each charge that it held, it also relaxed any new form among the lowest two that another learned potential found from those forms and 32 or more distortions. That search had two rounds, whose starts and forms are counted together, repeats included. The second had more and other distortions, and handed up to twice as many forms to r²SCAN. HSE06 relaxed the lowest of them and further starts, with the charge 0, −1 or −2. Each charge's lowest state was then solved again, in every functional, with a free spin and a search for lower electronic states. A charge counts only if it stays at the defect. Its periodic images are removed by this study's own solution of Komsa and Pasquarello's model, with a Gaussian charge and a fitted dipole between layers of calculated permittivity, lined up at the far atoms. As a check, HSE06 relaxed each state again in a cell of twice the area, without that search. A layer's band edges are calculated apart, in the same functional on a k-mesh, and lined up by the potential at its inner atoms. They are the bulk material's, and lack a thin layer's confinement, though a monolayer's are those of the lone sheet. A crystal's have r²SCAN's shift from spin–orbit coupling, which nothing else has, and a glass's lie in the tails of its bands. No energy has vibrations or temperature.", "known_errors": "Against 10 measured levels of dangling bonds at Si and SiC under SiO₂, HSE06 was 0.58 eV off on average (28% of the gap). That failed our check, as it did no better between like cases than predicting no change. On Si its +1/0 levels were on average 0.31 eV too low (28%), and its 0/−1 levels 0.13 eV too high (12%). On SiC those of a C adatom over a second-layer C, which may not be the measured centre, were 2.01 eV too high (62%). On the hollow site, which was tried afterwards, its +1/0 level was 0.43 eV too low (13%), and its 0/−1 level 0.92 eV too high (28%). Against 46 measured levels of main-group defects in bulk crystals, placed in the middle of such stacks' channels, HSE06 gave a value for 43, and was 0.13 eV off on average (7% of the gap). That missed our marks, but beat predicting no change between like cases. Against 24 measured levels of transition metals placed likewise, HSE06 was 0.18 eV off on average (13% of the gap). That passed our check. Against 9 measured levels in insulators, which are less surely assigned, HSE06 gave a value for 7, and was 0.54 eV off on average (8% of the insulator's calculated gap), mostly too low. That missed our marks, but beat predicting no change between like cases. Against 36 measured valence offsets at insulators, HSE06 was 0.73 eV off on average (36% of their size), mostly too low. That missed our marks, but beat predicting no change between like cases. HSE06's isotropic hyperfine couplings were a median of 22% from 9 measured ones. That missed our marks, but beat predicting no change between like cases. This stack's HSE06 barrier for holes from 4H-SiC into amorphous SiO₂, at its (0001) face, is 0.64 eV (23%) under the median of 4 laboratories' measurements, which span 1.1 eV. This stack's HSE06 barrier for electrons from the valence edge of 4H-SiC into amorphous SiO₂, at its (0001) face, is 0.72 eV (12%) under one laboratory's measurement. A 4×4 k-mesh moved r²SCAN's formation energies of seven defects by up to 0.03 eV (about 1%) in a stack on Si that is 12 Å wide, and a Si vacancy's by 0.18 eV (about 5%) in one of 11 Å. The search for forms had one round unless the method says two, and it can miss a lower one, above all in a glass. After one round, a harder search put some charge over 0.1 eV lower in r²SCAN in 18 of 70 random defects, by 0.55 eV on average (19% of those formation energies) and up to 1.3. After two, a third round did so in 8 of 50 others, by 0.47 eV on average (23% of those formation energies) and up to 1.0. A state with fewer than two unpaired electrons had our DFT code's light search for lower electronic states, and its standard one lowered none of 180 such states. In 139 defects, VASP's r²SCAN levels on the same structures differed by 0.02 eV on average (0.8% of the first layer's HSE06 gap).", "notes": ["In HSE06's charge −1 and −2 the defect's rebonding has left C15 short of a bond, about 5 Å away and 1.0 Å into the 4H-SiC from interface 2, the C face, (000-1), of 4H-SiC under SiO₂. In charge −1 an unpaired electron is centred there. A carrier on such an atom counts as staying at the defect, but the place given and the model of the images don't follow it there. ", "A cell of twice the area moves HSE06's energy of charge −2 by +0.30 eV, so the values aren't converged to better than that.", "The defect may have further levels in its own layer's wider gap, since a charge whose orbital lies in the bands of 4H-SiC can't be kept on it here.", "In charge −1 it lies 3.6 Å into the amorphous SiO₂ from interface 2, the C face, (000-1), of 4H-SiC under SiO₂.", "In charge −2 it lies 3.7 Å into the amorphous SiO₂ from interface 2, the C face, (000-1), of 4H-SiC under SiO₂."], "conventions": "Edges, levels and orbitals count from each functional's own valence edge of 4H-SiC, where that layer comes nearest to the defect. A formation energy has the Fermi level there, and exchanges atoms with O₂ molecules. Atoms keep their numbers in the clean stack. The near atoms' places count from the defect's centre, with z across the layers. Each is at its periodic image nearest that, so a bond may cross the cell's edge. An IAO charge is an atom's charge in our DFT code's intrinsic atomic orbitals. A distortion includes any shift of whole layers against each other, which so small a cell can exaggerate.", "band_edges_eV": {"HSE06": {"4H-SiC": {"valence": 0.0, "conduction": 3.13}, "amorphous SiO₂": {"valence": -2.27, "conduction": 5.2}}, "HISS": {"4H-SiC": {"valence": 0.0, "conduction": 3.67}, "amorphous SiO₂": {"valence": -2.6, "conduction": 5.94}}, "TASK": {"4H-SiC": {"valence": 0.0, "conduction": 2.96}, "amorphous SiO₂": {"valence": -2.04, "conduction": 6.46}}, "r²SCAN": {"4H-SiC": {"valence": 0.0, "conduction": 2.6}, "amorphous SiO₂": {"valence": -1.84, "conduction": 4.52}}, "G₀W₀ from HSE06, in the bulk crystal, on HSE06's scale, with no like correction to the defect's levels": {"known_error": "G₀W₀'s edges aren't shown to be better than the hybrids'. It has no vertex terms or vibrations, its gap of Si is 1.41 eV, or 26% over the 1.12 measured at room temperature, and a start from r²SCAN made seven crystals' gaps 6 to 15% narrower.", "4H-SiC": {"valence": -0.68, "conduction": 3.01}}}, "lowest held charges as the Fermi level rises through the gap of 4H-SiC": {"HSE06": ["0", "−1", "−2"], "HISS": ["0", "−1", "−2"], "TASK": ["0", "−1", "−2"], "r²SCAN": ["0", "−1", "−2"]}, "charge_transition_levels": [{"charges": "0/−1", "eV": {"HSE06": 1.19, "HISS": 1.32, "TASK": 0.23, "r²SCAN": 0.5}, "against 4H-SiC": {"in the gap": ["HSE06", "HISS", "TASK", "r²SCAN"]}, "in_HSE06": {"both_charges_can_be_the_lowest": true, "mass_weighted_distortion_angstrom_root_u": 12.4, "note": "The two charges differ in their bonds, so the distortion and any relaxation energy include that rebonding, which may have a barrier.", "from the edges of 4H-SiC, eV": {"over_valence": 1.19, "under_conduction": 1.95}, "from the edges of amorphous SiO₂, eV": {"over_valence": 3.46, "under_conduction": 4.01}, "at the fixed atoms of charge −1": {"vertical_level_eV": 0.08, "relaxation_energy_eV": 1.11}, "eV in a cell of twice the area": 1.27}}, {"charges": "−1/−2", "eV": {"HSE06": 2.21, "HISS": 2.64, "TASK": 1.8, "r²SCAN": 1.81}, "against 4H-SiC": {"in the gap": ["HSE06", "HISS", "TASK", "r²SCAN"]}, "in_HSE06": {"both_charges_can_be_the_lowest": true, "mass_weighted_distortion_angstrom_root_u": 1.6, "from the edges of 4H-SiC, eV": {"over_valence": 2.21, "under_conduction": 0.93}, "from the edges of amorphous SiO₂, eV": {"over_valence": 4.48, "under_conduction": 2.99}, "at the fixed atoms of charge −1": {"relaxation_energy_eV": 0.55}, "eV in a cell of twice the area": 2.42}}], "U = E(q+1) + E(q−1) − 2E(q), in eV, by q": {"−1": {"HSE06": 1.02, "HISS": 1.33, "TASK": 1.58, "r²SCAN": 1.31}}, "charge_states": [{"charge": "0", "formation_energy_eV": {"HSE06": 1.41, "HISS": 1.39, "r²SCAN": 1.3}, "in_HSE06": {"net_spin_moment_mu_B": 0, "atoms": [{"atom": "O283", "bonds_angstrom": {"O282": 1.449, "Si204": 1.666}, "bond_angles_degrees": [91.3], "iao_charge": -0.46}, {"atom": "Si204", "bonds_angstrom": {"O233": 1.603, "O262": 1.631, "O283": 1.666, "C15": 1.886}, "bond_angles_degrees": [99.2, 109.3, 109.5, 111.4, 112.0, 115.3], "iao_charge": 1.67, "iao_charge_in_the_clean_stack": 1.67}, {"atom": "O282", "bonds_angstrom": {"O283": 1.449, "Si198": 1.649}, "bond_angles_degrees": [116.9], "iao_charge": -0.48, "iao_charge_in_the_clean_stack": -0.89}], "new_bonds_angstrom": {"Si204–O283": 1.67, "O282–O283": 1.45}, "broken_bonds_angstrom": {"Si204–O282": 2.23}, "largest_move_of_a_host_atom_angstrom": {"within 5 Å": 0.77, "beyond": 0.14}, "included_correction_for_periodic_images_eV": 0.0, "near_atoms_angstrom": {"O283": [0.0, 0.0, 0.0], "O282": [-0.12, 1.44, 0.07], "Si204": [-1.48, -0.2, 0.75], "H185": [1.74, -0.78, 1.7], "Si198": [1.03, 2.25, 0.93], "O262": [-2.14, -1.61, 0.27], "O233": [-2.58, 0.82, 0.18], "C15": [-1.26, 0.0, 2.61], "O251": [2.4, 1.63, 0.37], "O243": [2.16, -0.63, -1.99], "O265": [0.48, 1.31, -2.75], "O271": [-0.13, -2.77, 1.39], "O261": [1.22, -2.83, -0.8], "C4": [1.75, -0.72, 2.79], "Si30": [0.44, 0.49, 3.32], "Si208": [2.55, -2.0, -1.26], "Si202": [1.34, 0.03, -3.22]}}, "change of HSE06's formation energy in a cell of twice the area, eV": 0.0, "higher_forms_without_the_electronic_search": {"HSE06": [{"eV_higher": 0.22, "net_spin_moment_mu_B": 0, "new_bonds_angstrom": {"C15–O282": 1.55, "Si204–O283": 1.52}, "broken_bonds_angstrom": {"C15–Si204": 2.86}}], "r²SCAN": [{"eV_higher": 0.14, "net_spin_moment_mu_B": 0, "new_bonds_angstrom": {"C15–O282": 1.59, "Si204–O283": 1.52}, "broken_bonds_angstrom": {"C15–Si204": 2.88}}, {"eV_higher": 0.28, "net_spin_moment_mu_B": 0, "new_bonds_angstrom": {"Si196–O283": 1.65, "O262–O283": 1.44}, "broken_bonds_angstrom": {"Si196–O262": 2.81}}, {"eV_higher": 0.54, "net_spin_moment_mu_B": 0, "new_bonds_angstrom": {"Si214–O283": 1.64, "O261–O283": 1.46}, "broken_bonds_angstrom": {"Si214–O261": 2.44}}, {"eV_higher": 0.68, "net_spin_moment_mu_B": 0, "new_bonds_angstrom": {"Si196–O283": 1.63, "Si204–O283": 1.98, "O262–O283": 1.48}, "broken_bonds_angstrom": {"Si196–O262": 2.98}}, {"eV_higher": 0.86, "net_spin_moment_mu_B": 0, "new_bonds_angstrom": {"Si214–O283": 1.54}, "broken_bonds_angstrom": {"Si214–O256": 2.99}}, {"eV_higher": 1.43, "net_spin_moment_mu_B": 0, "new_bonds_angstrom": {"Si196–O283": 1.92, "O271–O283": 1.52}}]}}, {"charge": "−1", "formation_energy_eV": {"HSE06": 2.59, "HISS": 2.71, "r²SCAN": 1.8}, "in_HSE06": {"net_spin_moment_mu_B": 1, "atoms": [{"atom": "O283", "bonds_angstrom": {"Si204": 1.56, "Si202": 1.857}, "bond_angles_degrees": [150.3], "iao_charge": -0.93}, {"atom": "C15", "bonds_angstrom": {"Si28": 1.832, "Si29": 1.832, "Si30": 1.835}, "bond_angles_degrees": [114.6, 115.2, 118.5], "iao_charge": -0.83, "iao_charge_in_the_clean_stack": -1.12}, {"atom": "Si204", "bonds_angstrom": {"O283": 1.56, "O233": 1.612, "O262": 1.672, "O282": 1.679}, "bond_angles_degrees": [93.6, 101.1, 105.7, 113.3, 120.7, 122.7], "iao_charge": 1.79, "iao_charge_in_the_clean_stack": 1.67}], "new_bonds_angstrom": {"Si202–O283": 1.86, "Si204–O283": 1.56}, "broken_bonds_angstrom": {"C15–Si204": 3.33}, "largest_move_of_a_host_atom_angstrom": {"within 5 Å": 1.25, "beyond": 0.32}, "hirshfeld_spins": {"C15": 0.59}, "hyperfine_couplings_MHz": [{"atom": "C15", "isotope": "C-13", "isotropic": 106.0, "principal_values": [39.5, 39.6, 239.1]}, {"atom": "O282", "isotope": "O-17", "isotropic": -29.4, "principal_values": [-43.1, -22.7, -22.6]}, {"atom": "Si29", "isotope": "Si-29", "isotropic": 35.0, "principal_values": [33.4, 34.2, 37.3]}, {"atom": "C44", "isotope": "C-13", "isotropic": 27.3, "principal_values": [22.8, 23.0, 36.0]}], "localised_orbitals": [{"eV": -0.74, "spin": "up", "filling": 1.0, "share_on_the_near_atoms": 0.82, "largest_shares": {"O283": 0.29, "O221": 0.23, "O243": 0.12, "O265": 0.07}}, {"eV": -0.57, "spin": "down", "filling": 1.0, "share_on_the_near_atoms": 0.68, "largest_shares": {"O283": 0.29, "O221": 0.12, "O268": 0.09, "O265": 0.09}}, {"eV": 2.94, "spin": "down", "filling": 0.0, "share_on_the_near_atoms": 0.73, "largest_shares": {"C15": 0.53}}], "included_correction_for_periodic_images_eV": 0.15, "near_atoms_angstrom": {"O282": [-0.13, 0.72, 0.63], "Si204": [-1.15, -0.19, -0.35], "O283": [-0.33, -0.5, -1.64], "Si198": [0.88, 1.94, 0.96], "O262": [-1.94, -1.53, 0.26], "H185": [1.74, -0.78, 1.73], "O233": [-2.47, 0.72, -0.35], "O251": [2.35, 1.55, 0.4], "O243": [2.17, -0.63, -1.87], "Si202": [0.98, -0.03, -2.87], "O265": [0.44, 1.53, -2.75], "C15": [-1.2, 0.01, 2.97], "O271": [-0.08, -2.92, 1.38], "O261": [1.34, -2.92, -0.77], "C4": [1.79, -0.75, 2.82], "Si30": [0.52, 0.47, 3.43], "Si208": [2.62, -2.01, -1.23], "Si28": [-1.63, -1.74, 3.33], "Si29": [-2.46, 1.3, 3.26]}}, "change of HSE06's formation energy in a cell of twice the area, eV": 0.09, "higher_forms_without_the_electronic_search": {"HSE06": [{"eV_higher": 0.06, "net_spin_moment_mu_B": 1, "new_bonds_angstrom": {"Si204–O283": 1.66}}], "r²SCAN": [{"eV_higher": 0.12, "net_spin_moment_mu_B": 1, "new_bonds_angstrom": {"Si204–O283": 1.65}}, {"eV_higher": 1.01, "net_spin_moment_mu_B": 1, "new_bonds_angstrom": {"Si204–O283": 1.76, "Si214–O283": 1.77}}]}}, {"charge": "−2", "formation_energy_eV": {"HSE06": 4.8, "HISS": 5.36, "r²SCAN": 3.62}, "in_HSE06": {"net_spin_moment_mu_B": 0, "atoms": [{"atom": "O283", "bonds_angstrom": {"Si204": 1.578, "Si202": 1.799}, "bond_angles_degrees": [146.4], "iao_charge": -0.94}, {"atom": "C15", "bonds_angstrom": {"Si28": 1.775, "Si29": 1.776, "Si30": 1.788}, "bond_angles_degrees": [111.7, 112.3, 115.7], "iao_charge": -1.2, "iao_charge_in_the_clean_stack": -1.12}, {"atom": "Si204", "bonds_angstrom": {"O283": 1.578, "O233": 1.614, "O282": 1.663, "O262": 1.674}, "bond_angles_degrees": [93.5, 102.2, 102.3, 109.0, 121.1, 130.4], "iao_charge": 1.8, "iao_charge_in_the_clean_stack": 1.67}], "new_bonds_angstrom": {"Si202–O283": 1.8, "Si204–O283": 1.58}, "broken_bonds_angstrom": {"C15–Si204": 3.2}, "largest_move_of_a_host_atom_angstrom": {"within 5 Å": 1.25, "beyond": 0.33}, "localised_orbitals": [{"eV": -0.45, "spin": "both", "filling": 1.0, "share_on_the_near_atoms": 0.63, "largest_shares": {"O221": 0.21, "O283": 0.2, "O243": 0.09, "O265": 0.05}}, {"eV": -0.27, "spin": "both", "filling": 1.0, "share_on_the_near_atoms": 0.64, "largest_shares": {"O283": 0.28, "O221": 0.12, "O268": 0.08, "O265": 0.06}}], "included_correction_for_periodic_images_eV": 0.38, "near_atoms_angstrom": {"O282": [-0.05, 0.79, 0.43], "Si204": [-1.14, -0.19, -0.35], "O283": [-0.37, -0.54, -1.69], "Si198": [0.9, 1.98, 0.93], "O262": [-1.95, -1.56, 0.18], "H185": [1.74, -0.77, 1.73], "O233": [-2.47, 0.71, -0.37], "O251": [2.39, 1.6, 0.39], "O243": [2.15, -0.63, -1.86], "Si202": [0.94, -0.06, -2.83], "C15": [-1.2, 0.01, 2.84], "O265": [0.42, 1.52, -2.76], "O271": [-0.08, -2.9, 1.39], "O261": [1.35, -2.92, -0.77], "C4": [1.79, -0.73, 2.82], "Si30": [0.44, 0.46, 3.39], "Si208": [2.63, -2.01, -1.22], "Si28": [-1.61, -1.65, 3.32], "Si29": [-2.4, 1.25, 3.24]}}, "change of HSE06's formation energy in a cell of twice the area, eV": 0.3, "higher_forms_without_the_electronic_search": {"r²SCAN": [{"eV_higher": 0.25, "net_spin_moment_mu_B": 0, "new_bonds_angstrom": {"Si196–O283": 1.54}, "broken_bonds_angstrom": {"C10–Si196": 3.36}}, {"eV_higher": 0.81, "net_spin_moment_mu_B": 0, "new_bonds_angstrom": {"Si204–O283": 1.6}}, {"eV_higher": 0.87, "net_spin_moment_mu_B": 0, "new_bonds_angstrom": {"Si17–O256": 1.76, "Si214–O283": 1.53}, "broken_bonds_angstrom": {"Si214–O256": 3.35}}]}}], "to_add_to_HSE06's_formation_energies_eV": {"with O from amorphous SiO₂ that is in equilibrium with the element Si": 4.29}, "charges_tried_and_not_held": {"r²SCAN": {"+2": "a hole lay in the stack's own filled states, wholly or in part"}}, "agreement_of_the_functionals": {"formation_energies_of_one_sign": "3 of 3"}, "run_times": ["r²SCAN relaxation in our DFT code, 29 runs (282 to 283 atoms): 48 to 1,303 s each on 16 vCPUs (AMD EPYC, AMD EPYC 9755, AMD EPYC 9R45, Intel Xeon, Intel Xeon 6975P-C).", "search of the defect's forms with the learned potential PET-MAD, 2 runs (283 atoms): 706 to 790 s each on 16 vCPUs (AMD EPYC).", "r²SCAN single point with a search for lower states in our DFT code, 5 runs (282 to 283 atoms): 100 to 525 s each on 16 vCPUs (AMD EPYC, Intel Xeon).", "r²SCAN rough single points on the proposed forms in our DFT code, 5 runs (283 atoms): 109 to 234 s each on 16 vCPUs (Intel Xeon, Intel Xeon 6975P-C).", "relaxations with a learned potential, and not DFT, 6 runs (283 atoms): 8 to 16 s each on one shared H100.", "HSE06 relaxation in our DFT code, 6 runs (282 to 283 atoms): 221 to 775 s each on 16 vCPUs (AMD EPYC, Intel Xeon).", "HSE06 single point with a search for lower states in our DFT code (282 atoms): 29 s on one H200.", "HSE06 single point with a search for lower states in our DFT code, 5 runs (283 atoms): 551 to 2,078 s each on 32 vCPUs (AMD EPYC, Intel Xeon).", "HISS single point with a search for lower states in our DFT code, 3 runs (283 atoms): 483 to 1,012 s each on 32 vCPUs (AMD EPYC, Intel Xeon).", "HISS single point with a search for lower states in our DFT code (282 atoms): 53 s on one H200.", "TASK single point with a search for lower states in our DFT code, 4 runs (282 to 283 atoms): 84 to 278 s each on 16 vCPUs (AMD EPYC, Intel Xeon).", "HSE06 relaxation in our DFT code (564 atoms): 32 s on one H200.", "HSE06 relaxation in our DFT code, 3 runs (565 atoms): 35 to 60 s each on one H100."]}